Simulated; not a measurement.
{"formula": "La2HfIr4Ge3", "space_group": "P-4m2", "property": "Bader charges", "method": {"name": "r²SCAN, with Bader's analysis of the density", "program": "our DFT code", "known_error": "In our tests on over 100 crystals, our DFT code's and VASP's mean charges of an element differed by 0.01 e in the median, and by about 0.3 e at most, in perchlorates, where our DFT code's match a calculation with all the electrons."}, "notes": ["Sites are numbered by element in the order of the structure's list, and are given only where an element's atoms differ by 0.05 e or more.", "A Bader charge is not an oxidation state: in a salt it's usually smaller, and in an alloy it also counts how the atoms share the space.", "Our own script averages the atoms' charges, and gives any maximum of the density on a bond between two like atoms of a non-metal or metalloid to those atoms.", "Electrons between the atoms, as in an electride, count as an atom's unless the density has a maximum there.", "The values leave out spin–orbit coupling."], "structure": {"cell": {"a": 4.214, "c": 10.902}, "sites": [["La", "2g", 0, 0.5, 0.2619], ["Hf", "1a", 0, 0, 0], ["Ir", "1c", 0.5, 0.5, 0.5], ["Ir", "1d", 0, 0, 0.5], ["Ir", "2g", 0, 0.5, 0.8539], ["Ge", "1b", 0.5, 0.5, 0], ["Ge", "2g", 0, 0.5, 0.6233]], "relaxed_in": "r²SCAN", "starting_structure": "a calculated one from the Alexandria database"}, "values": {"mean_charges_e": {"La": 1.6, "Hf": 1.59, "Ir": -1.26, "Ge": 0.09}, "charges_of_unlike_sites_e": {"Ir1": -0.85, "Ir2": -0.89, "Ir3": -1.65, "Ge1": -0.15, "Ge2": 0.2}, "mean_basin_volumes_Å3": {"La": 20.4, "Hf": 14.1, "Ir": 22.9, "Ge": 15.6}}, "ground_state": {"method": "r²SCAN", "program": "our DFT code", "energy_above_hull_meV_per_atom": 15, "magnetic_order": "none"}, "run_times": {"this_property": ["Our DFT code, r²SCAN single point with Bader charges (10 atoms, 432 k-points): 51 s on 4 vCPUs (AMD EPYC)."]}}